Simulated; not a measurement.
{"formula": "Sc6GeSi2Se3", "space_group": "C2/m", "property": "relaxed structure and formation energy", "method": {"name": "r²SCAN", "program": "dft", "known_error": "On compounds other than oxides and halides in our tests, it missed measured formation enthalpies by 0.06 eV per atom and volumes by 1.6% on average. Its competing phases and elements may have used any of our builds. Put on one zero, their energies agreed within 0.13 meV per atom in nine of ten, but about one magnetic run in fifty ended in another state."}, "notes": ["A learned potential took the relaxation's first steps, and DFT finished it. No distortion of lower symmetry was looked for, except any that an order of spins or orbitals brings, so the crystal may be unstable against one.", "The hull is built from a list of measured and predicted phases of these elements, in the same method. Most of those were relaxed by a learned potential and then loosely by DFT, which in a few left the potential's cell as it was.", "In our tests the cohesive energies of 22 transition metals missed by 0.4 eV per atom on average, and a compound carries its elements' errors in proportion.", "The states at the Fermi level are averaged over about 0.1 eV.", "A label such as Sc1 counts that element's sites, in the structure's order.", "Our list of phases has no other structure of this formula, so none was compared."], "structure": {"cell": {"a": 17.017, "b": 3.861, "c": 7.818, "beta": 104.48}, "sites": [["Sc", "4i", 0.1641, 0, 0.092], ["Sc", "4i", 0.1699, 0, 0.5757], ["Sc", "4i", 0.4966, 0, 0.7567], ["Ge", "2a", 0, 0, 0], ["Si", "4i", 0.3332, 0, 0.6663], ["Se", "2c", 0, 0, 0.5], ["Se", "4i", 0.3335, 0, 0.1665]], "relaxed_in": "r²SCAN", "before_relaxation": {"source": "a calculated one from the Alexandria database", "space_group": "C2/m", "cell": {"a": 17.026, "b": 3.863, "c": 7.824, "beta": 104.68}, "sites": [["Sc", "4i", 0.1649, 0, 0.092], ["Sc", "4i", 0.1697, 0, 0.5757], ["Sc", "4i", 0.4968, 0, 0.7551], ["Ge", "2a", 0, 0, 0], ["Si", "4i", 0.3332, 0, 0.6665], ["Se", "2c", 0, 0, 0.5], ["Se", "4i", 0.3336, 0, 0.1668]]}}, "values": {"formation_energy_eV_per_atom": -1.355, "energy_above_hull_meV_per_atom": 51, "cohesive_energy_eV_per_atom": 5.1, "band_gap_eV": 0.0, "states_at_fermi_level_per_eV_per_atom": 0.16, "unenhanced_sommerfeld_coefficient_mJ_per_K2_per_mol_of_atoms": 0.38, "density_g_per_cm3": 4.24, "volume_Å3_per_atom": 20.72, "magnetic_order": "none", "dimensions_of_bonding": 3, "is_polar": false, "nearest_neighbours_Å": {"Sc–Si": 2.69, "Sc–Ge": 2.7, "Sc–Se": 2.79}, "neighbours": {"Sc1": "2 Si at 2.69 Å, 1 Ge at 2.70 Å and 3 Se (1 at 2.79 and 2 at 2.80 Å)", "Sc2": "3 Si at 2.69 Å and 3 Se at 2.80 Å", "Sc3": "1 Si at 2.69 Å, 2 Ge at 2.70 Å and 3 Se at 2.80 Å", "Ge": "6 Sc at 2.70 Å [octahedron]", "Si": "6 Sc at 2.69 Å [octahedron]", "Se1 and Se2": "6 Sc at 2.79 to 2.80 Å [SeSc₆ octahedron, angles 87 to 93°]"}, "shortest_distances_of_other_pairs_Å": {"Sc–Sc": 3.76, "Si–Si": 3.85, "Ge–Si": 3.86, "Ge–Ge": 3.86}, "lowest_mixture_of_other_formulas": [{"formula": "Sc3GeSe2", "space_group": "Immm", "share_of_atoms": 0.5, "formation_energy_eV_per_atom": -1.603, "structure_is_from": "OQMD"}, {"formula": "ScSi", "space_group": "Cmcm", "share_of_atoms": 0.25, "formation_energy_eV_per_atom": -0.87, "structure_is_from": "the Materials Project"}, {"formula": "Sc3SiSe2", "space_group": "C2/c", "share_of_atoms": 0.25, "formation_energy_eV_per_atom": -1.545, "structure_is_from": "Alexandria"}], "energy_above_that_mixture_meV_per_atom": 51}, "notes_on_the_results": {"notes": ["Through its 3 Se, each Sc shares edges with 3 Sc, and corners with 9 Sc (Sc–Se–Sc 87 to 180°). That count leaves out Ge and Si.", "The formation energy is relative to hcp Sc (ferromagnetic in r²SCAN, unlike the real metal; the moments lower that metal by about 40 meV per Sc atom), diamond Ge, diamond Si and trigonal Se.", "No lower state came from starting with parallel spins."]}, "run_times": {"relaxation_and_ground_state": ["The learned potential PET-MAD, first guess at the structure, which DFT may not use (12 atoms): 12 s on 4 vCPUs (AMD EPYC).", "r²SCAN single point, 2 runs (12 atoms): 13 s (135 k-points, light settings) and 15 s (36 k-points, spin-polarised) on 4 vCPUs (AMD EPYC).", "r²SCAN single point, 3 runs (12 atoms): from 9 s (135 k-points, spin-polarised, light settings) to 13 s (405 k-points) on 16 vCPUs (AMD EPYC), summing to 32 s.", "r²SCAN relaxation (12 atoms, 160 k-points, 4 steps): 9 s on 16 vCPUs (AMD EPYC).", "r²SCAN single point with band energies (12 atoms, 200 k-points, bands at 282 k-points): 12 s on 16 vCPUs (AMD EPYC).", "Together these used 17 vCPU-minutes."]}}